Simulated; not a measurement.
{"formula": "Ba2CaRe2N6", "space_group": "C2/m", "property": "electric field gradients and quadrupole couplings", "method": {"name": "r²SCAN", "program": "dft", "known_error": "In our tests on 74 crystals, 83 quadrupole couplings of various elements lay typically 10% from the measured ones, and within 25% four times in five, though small ones can be far off."}, "notes": ["The gradients are for atoms at rest. Vzz is the tensor's principal value of largest size. A coupling is the size of eQVzz/h, for the isotope's tabulated quadrupole moment Q (Stone, IAEA, INDC(NDS)-0833, 2021). A site's number counts its element's sites in the structure's order. The gradients are calculated with harder PAW data than usual, which can change the gradients at elements other than Re by about a tenth.", "Spin–orbit coupling is left out, which can move the gradients at and beside Re. In our tests it moved some heavy elements' by next to nothing, and Bi's in Bi₂Se₃ by over half.", "The remaining notes are on the crystal's structure and ground state.", "The gap in r²SCAN is typically 20 to 30% too narrow, by our tests."], "values": {"sites": {"Ba": {"Vzz_1e21_V_per_m2": 7.15, "asymmetry": 0.23, "isotope": "137Ba", "quadrupole_coupling_size_MHz": 40.8, "highest_NQR_line_MHz": 20.6}, "Ca": {"Vzz_1e21_V_per_m2": -2.49, "asymmetry": 0.32, "isotope": "43Ca", "quadrupole_coupling_size_MHz": 2.46, "highest_NQR_line_MHz": 0.521}, "Re": {"Vzz_1e21_V_per_m2": 41.3, "asymmetry": 0.34, "Vzz_axis": "at 76° to its shortest bond (to N)", "isotope": "187Re", "quadrupole_coupling_size_MHz": 1935, "highest_NQR_line_MHz": 568}, "N1": {"Vzz_1e21_V_per_m2": 6.72, "asymmetry": 0.31, "isotope": "14N", "quadrupole_coupling_size_MHz": 3.32, "highest_NQR_line_MHz": 2.75}, "N2": {"Vzz_1e21_V_per_m2": 6.97, "asymmetry": 0.32, "isotope": "14N", "quadrupole_coupling_size_MHz": 3.44, "highest_NQR_line_MHz": 2.86}}}, "structure": {"cell": {"a": 10.776, "b": 6.174, "c": 7.231, "beta": 122.06}, "sites": [["Ba", "4i", 0.2123, 0, 0.6974], ["Ca", "2a", 0, 0, 0], ["Re", "4i", 0.4646, 0, 0.2953], ["N", "4i", 0.2706, 0, 0.1375], ["N", "8j", 0.0513, 0.2617, 0.2814]], "relaxed_in": "r²SCAN", "starting_structure": "a calculated one from the Alexandria database"}, "ground_state": {"method": "r²SCAN", "program": "dft", "energy_above_hull_meV_per_atom": 0, "magnetic_order": "none"}, "notes_on_the_results": {"notes": ["By Löwdin's projections, Re's d orbitals hold 5.22 electrons, and dxy + dx²−y² − (dxz + dyz)/2 − dz² is −0.13, with z along the axis of Vzz. These counts move charge from anions to cations, so they compare only between sites with like neighbours, and to about 0.03 electron. A positive imbalance makes Vzz more positive, but uneven p orbitals, which aren't counted, often outweigh it."]}, "run_times": {"this_property": ["r²SCAN single point with electric field gradients (11 atoms, 180 k-points, 800 eV cutoff): 85 s on 4 vCPUs (Intel Xeon).", "r²SCAN single point (11 atoms, 180 k-points): 53 s on 4 vCPUs (Intel Xeon).", "Together these used 9.2 vCPU-minutes."]}}